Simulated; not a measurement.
{"formula": "C18H14Cl2CoN2", "space_group": "P2/c", "property": "relaxed structure and formation energy", "method": {"name": "r²SCAN+rVV10", "program": "dft", "known_error": "On molecular and organic crystals with hydrogen in our tests, none with a Hubbard U, it put 14 formation energies 0.1 eV per atom below their measured enthalpies, and made volumes 5% too small, on average. Its competing phases and elements may have used any of our builds. Put on one zero, their energies agreed within 0.13 meV per atom in nine of ten, but about one magnetic run in fifty ended in another state."}, "notes": ["The hull is built from a list of measured and predicted phases of these elements, in the same method. Most of those were relaxed by a learned potential and then loosely by DFT, which in a few left the potential's cell as it was.", "In our tests the cohesive energies of 22 transition metals missed by 0.4 eV per atom on average, and a compound carries its elements' errors in proportion.", "The formation energy leaves out zero-point energy, which matters with so much hydrogen.", "The cohesive energy is relative to free atoms, and not to free molecules.", "An organic compound can lie far above the hull and still keep, since its bonds change only over high barriers.", "The groups are judged by their atoms' distances, and leave out bonds to metals.", "A label such as H1 counts that element's sites, in the structure's order.", "The formation energy is relative to N₂ molecules, H₂ molecules, ferromagnetic fcc Co (lower in r²SCAN+rVV10 than its usual form), graphite and Cl₂ molecules.", "Our list of phases has no other structure of this formula, so none was compared.", "Its gap is called direct or indirect in the zone of the magnetic cell, which is twice as large as the crystal's primitive cell and folds its bands.", "Without a U, the gap in r²SCAN+rVV10 of a compound with moments on an open d shell can be several times too narrow.", "r²SCAN+rVV10 can choose the wrong magnetic order, or give one to a crystal that really has none."], "structure": {"cell": {"a": 7.439, "b": 7.004, "c": 16.288, "beta": 117.58}, "sites": [["N", "4g", 0.1415, 0.0179, 0.3629], ["H", "4g", 0.0654, 0.359, 0.4078], ["H", "4g", 0.1581, 0.4682, 0.5671], ["H", "4g", 0.165, 0.1972, 0.7823], ["H", "4g", 0.3274, 0.2541, 0.6997], ["H", "4g", 0.3419, 0.4226, 0.9086], ["H", "4g", 0.4139, 0.0805, 0.1753], ["H", "4g", 0.4268, 0.3235, 0.0723], ["Co", "2e", 0, 0.1884, 0.25], ["C", "4g", 0.1417, 0.2642, 0.4665], ["C", "4g", 0.1893, 0.0775, 0.4511], ["C", "4g", 0.1921, 0.3239, 0.5549], ["C", "4g", 0.2, 0.1554, 0.8522], ["C", "4g", 0.2897, 0.2008, 0.6312], ["C", "4g", 0.2918, 0.0464, 0.0284], ["C", "4g", 0.302, 0.2843, 0.9249], ["C", "4g", 0.3387, 0.0184, 0.6182], ["C", "4g", 0.3468, 0.2303, 0.0131], ["Cl", "4g", 0.2517, 0.3688, 0.254]], "relaxed_in": "r²SCAN+rVV10", "before_relaxation": {"source": "a measured one from the Crystallography Open Database", "space_group": "P2/c", "cell": {"a": 7.786, "b": 7.087, "c": 16.492, "beta": 118}, "sites": [["N", "4g", 0.1408, 0.0187, 0.3634], ["H", "4g", 0.0726, 0.3397, 0.4185], ["H", "4g", 0.1576, 0.4366, 0.5648], ["H", "4g", 0.1689, 0.1893, 0.7936], ["H", "4g", 0.3222, 0.2364, 0.689], ["H", "4g", 0.3386, 0.3954, 0.9126], ["H", "4g", 0.4034, 0.0618, 0.1673], ["H", "4g", 0.4156, 0.3075, 0.0605], ["Co", "2e", 0, 0.192, 0.25], ["C", "4g", 0.1397, 0.2583, 0.4677], ["C", "4g", 0.1896, 0.0753, 0.4521], ["C", "4g", 0.1899, 0.3155, 0.5549], ["C", "4g", 0.1989, 0.1516, 0.8528], ["C", "4g", 0.2896, 0.1949, 0.63], ["C", "4g", 0.292, 0.046, 0.0275], ["C", "4g", 0.3019, 0.2778, 0.9243], ["C", "4g", 0.3388, 0.0179, 0.6172], ["C", "4g", 0.3479, 0.2254, 0.0117], ["Cl", "4g", 0.2447, 0.3658, 0.2539]]}}, "values": {"formation_energy_eV_per_atom": -0.094, "energy_above_hull_meV_per_atom": 187, "cohesive_energy_eV_per_atom": 5.19, "band_gap_eV": 1.9, "gap_is_direct": true, "least_direct_gap_eV": 1.9, "density_g_per_cm3": 1.71, "volume_Å3_per_atom": 10.17, "magnetic_order": "antiferromagnetic", "kind_of_order_is_decided_in_this_method": true, "net_moment_μB_per_formula_unit": 0.0, "covalent_groups_of_non_metals_per_formula_unit": {"C9H7N": 2}, "dimensions_of_bonding": 0, "is_polar": false, "nearest_neighbours_Å": {"H–C": 1.08, "N–C": 1.33, "C–C": 1.37, "N–Co": 2.03, "Co–Cl": 2.24}, "neighbours": {"N": "2 C at 1.33 and 1.38 Å (118° apart) and 1 Co at 2.03 Å", "H1, H2, H3, H4, H5, H6 and H7": "1 C at 1.08 to 1.09 Å", "Co": "2 N at 2.03 Å (108° apart) and 2 Cl at 2.24 Å [CoN₂Cl₂ tetrahedron, angles 103 to 116°]", "C1, C3, C5, C7, C8 and C9": "1 H at 1.08 to 1.09 Å and 2 C at 1.37 to 1.41 Å (C–C–C 119 to 121°)", "C2": "1 N at 1.38 Å and 2 C at 1.41 and 1.43 Å", "C4": "1 H at 1.08 Å, 1 N at 1.33 Å and 1 C at 1.40 Å (N–C–C 124°)", "C6": "3 C (2 at 1.41 and 1 at 1.43 Å)", "Cl": "1 Co at 2.24 Å"}, "lowest_mixture_of_other_formulas": [{"formula": "C", "share_of_atoms": 0.446}, {"formula": "NH4Cl", "space_group": "P-43m", "share_of_atoms": 0.324, "formation_energy_eV_per_atom": -0.706, "structure_is_from": "the Materials Project"}, {"formula": "CH4", "space_group": "I-43m", "share_of_atoms": 0.203, "formation_energy_eV_per_atom": -0.258, "structure_is_from": "the Materials Project"}, {"formula": "Co", "share_of_atoms": 0.027}], "energy_above_that_mixture_meV_per_atom": 187}, "measured": ["Measured at an unlisted temperature: a = 7.786 Å, b = 7.087 Å, c = 16.492 Å and β = 118.00° (Wang et al., Acta Crystallographica E, 2001; COD 2200673). The relaxed volume is 6.4% smaller. In the measured cell, the relaxed fractional coordinates put every atom but H within 0.07 Å of its measured place, and every H within 0.23 Å. A measured place of H is often rough, above all where it was found with X-rays, which hardly see H and put it too near the atom that it is bonded to."], "notes_on_the_results": {"notes": ["DFT reaches this structure both by itself and after a learned potential has taken the relaxation's first steps. No distortion of lower symmetry was looked for, except any that an order of spins or orbitals brings, so the crystal may be unstable against one.", "Its volume ends 6% smaller than in the measured structure from which it began. The calculation leaves out thermal and zero-point expansion.", "The strongest bonds, judged by their lengths, form separate CoC₁₈N₂H₁₄Cl₂ groups, and the shortest contact between those is H–H at 2.16 Å. Between atoms other than H it is C–C at 3.38 Å.", "The spins lie 7.0 Å or more apart and hardly couple, so they would be paramagnetic at all but the lowest temperatures."]}, "run_times": {"relaxation_and_ground_state": ["The learned potential PET-OMat, first guess at the structure, which DFT may not use (74 atoms): 21 s on 4 vCPUs (Intel Xeon).", "r²SCAN+rVV10 single point, 19 runs: from 9 s (74 atoms, 8 k-points, light settings) to 46 s (148 atoms, 9 k-points, spin-polarised, light settings) on 16 vCPUs, summing to 8.0 min.", "r²SCAN+rVV10 relaxation, 6 runs (spin-polarised): from 37 s (74 atoms, 18 k-points, 2 steps) to 2.5 min (74 atoms, 12 k-points, 13 steps) on 16 vCPUs, summing to 6.6 min.", "r²SCAN+rVV10 single point with band energies, 2 runs (148 atoms, 32 k-points, spin-polarised): 79 s (bands at 5 k-points) and 3.4 min (bands at 31 k-points) on 16 vCPUs (Intel Xeon).", "Together these used 5.2 vCPU-hours."]}}